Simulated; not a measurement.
{"material": "amorphous Si₇₉K₂₁ oxide", "nominal_atomic_percent": {"K": 7.82, "O": 62.76, "Si": 29.42}, "how_its_cells_were_made": "The learned potential PET-MAD-S 1.6 cooled 6 melts of about 102 atoms (starting temperature 4200 to 4400 K) at 93 to 97 K/ps, with its pressure corrected to DFT's, to 45% of their starting temperature, and then to 300 K in a few ps. VASP, in r²SCAN+rVV10 without spin, then relaxed each glass's atoms and volume at 0 K. Springs kept the hot anions from pairing. So fast a quench leaves more disorder than a real glass has, and the composition may really crystallise or unmix.", "cells": 6, "density": {"method": "The volume that VASP's r²SCAN+rVV10 gave after the learned potential's quench.", "known_error": "It was 4% from the measured density (root mean square) in 45 oxide glasses and dense films.", "g_per_cm3": 2.3}, "thermal_conductivity": {"method": "Calculated by the harmonic theory of Allen and Feldman, in r²SCAN+rVV10 without spin, by our plane-wave PAW DFT code. That relaxed each cell's atoms again at its volume, to 0.003 eV/Å, and found its force constants by perturbation theory, at 500 eV and Γ. They were interpolated to 4×4×4 wavevectors, with the long-ranged forces of the Born charges. A mode's diffusivity sums its couplings to the others by the heat flux, and we gave that sum's delta function a Gaussian's standard deviation of 1.3 to 1.4 meV, which is four spacings of the lower half of the modes. The modes have Bose–Einstein statistics, and the structure is frozen at every temperature. Anharmonicity, the long free paths of sound waves, any electrons' heat and a film's interfaces are left out.", "known_error": "It usually reads low, and it failed its check on films. For about 55 bulk oxide glasses at room temperature, it gave a median 0.8 of the measured value, and 0.65 to 1.1 for eight in ten. About a quarter of those were measured as diffusivities, which we multiplied by our own heat capacities. For 19 oxide and nitride films the median was 0.8 too, but that range was 0.5 to 1.6, and it predicted the changes between one laboratory's films no better than assuming none. In–Zn and In–Ga–Zn oxides read 0.45 to 0.75, and no oxide of Hf or Zr could be checked. Other temperatures are nearly unchecked, and the cold values can be much lower still, as Si₃N₄'s was at 100 K.", "numerical_tests": "In tests on three to fourteen oxide cells each, other k-points, a higher cutoff or HSE06 moved the value at 300 K by under 2%. Twice the atoms moved Al₂O₃'s by 2%, and SiO₂'s by −1 ± 8%. VASP's force constants, with our own sum, agreed within 3% in two cells.", "at_300_k_w_per_m_k": 0.789, "its_standard_error_over_the_cells": 0.03, "by_cell_at_300_k_w_per_m_k": {"1": 0.699, "2": 0.892, "3": 0.719, "4": 0.8, "5": 0.856, "6": 0.77}, "thermal_diffusivity_at_300_k_mm2_per_s": 0.469, "by_temperature_w_per_m_k": {"100 K": 0.409, "150 K": 0.556, "200 K": 0.659, "250 K": 0.733, "300 K": 0.789, "400 K": 0.867, "500 K": 0.916, "600 K": 0.948}}, "minimum_thermal_conductivity": {"method": "Cahill and Pohl's formula, for comparison, with the speeds of sound from Voigt's averages of VASP's r²SCAN+rVV10 elastic constants. For those a learned potential proposed how the ions follow a strain.", "known_error": "For about 75 oxides and nitrides, the value at 300 K was a median 1.0 times the measured one, and 0.7 to 1.6 for eight in ten. Such cells' Young's moduli average about a fifth under the measured ones, so the speeds are probably a tenth low.", "longitudinal_and_transverse_speeds_km_per_s": [5.23, 3.07], "at_300_k_w_per_m_k": 0.91, "at_high_temperature_w_per_m_k": 1.0}, "thermodynamics": {"method": "Our harmonic sums over the same r²SCAN+rVV10 modes of our DFT code, at constant volume.", "known_error": "They weren't checked against measurements. They leave out anharmonicity, expansion, the glass transition and the configurational entropy.", "heat_capacity_j_per_g_k": {"100 K": 0.302, "150 K": 0.442, "200 K": 0.557, "250 K": 0.652, "300 K": 0.732, "400 K": 0.853, "500 K": 0.935, "600 K": 0.992}, "vibrational_entropy_at_300_k_j_per_k_and_mole_of_atoms": 16.7, "zero_point_energy_mev_per_atom": 96.4}, "vibrations": {"method": "Our sums over the same harmonic r²SCAN+rVV10 modes and Allen–Feldman diffusivities of our DFT code, with the cells pooled. A participation ratio is 1 where all atoms share a mode's energy equally.", "known_error": "They weren't checked against measurements. In four cells of various glasses, VASP's wavenumbers agreed within about 5 cm⁻¹ (root mean square). So small a cell describes the lowest band poorly, and overstates a localised mode's participation ratio.", "columns": ["per cent of the modes", "their mean diffusivity in mm²/s", "per cent of the conductivity at 300 K", "their mean participation ratio at Γ", "per cent of the infrared intensity at Γ, by the Born charges of every cell"], "by_wavenumber_per_cm": {"0 to 100": [9.6, 0.65, 21.1, 0.22, 0.5], "100 to 200": [13.8, 0.616, 27.6, 0.35, 1.2], "200 to 300": [11.4, 0.523, 18.0, 0.45, 1.1], "300 to 400": [12.2, 0.438, 14.4, 0.46, 3.5], "400 to 500": [11.7, 0.332, 9.2, 0.45, 11.4], "500 to 600": [4.8, 0.256, 2.4, 0.38, 2.3], "600 to 700": [4.7, 0.311, 2.3, 0.33, 2.8], "700 to 800": [6.6, 0.261, 2.2, 0.28, 5.5], "800 to 900": [4.6, 0.129, 0.6, 0.19, 4.6], "900 to 1000": [3.5, 0.083, 0.2, 0.1, 17.5], "1000 to 1100": [8.5, 0.183, 0.9, 0.21, 34.3], "1100 to 1200": [7.2, 0.262, 0.8, 0.21, 12.7], "1200 to 1300": [1.5, 0.168, 0.1, 0.07, 2.6]}}, "dielectric_response": {"method": "Perturbation theory in r²SCAN+rVV10 by our DFT code, on a shifted 2×2×2 mesh, with the ions' part from the harmonic modes at Γ. One soft mode can dominate that part in a cell, so these are medians over every cell.", "known_error": "These weren't themselves checked against measurements. In 356 oxide cells both constants were a median 2% above those of a method in VASP, whose static constant erred by about 25% against measured oxides. That one was 1.6 to 1.8 times too high for five of nine films with much La or Zr, and only 0.4 to 0.6 of the four highest measured constants, those of Nb₂O₅, SrTa₂O₆, LaLuO₃ and a bismuth borate.", "electronic_dielectric_constant": 2.2, "static_dielectric_constant": 5.22, "mean_born_charges_e": {"K": 1.17, "O": -1.62, "Si": 3.15}}, "run_times": ["r²SCAN+rVV10 relaxation, perturbation theory with a field and Allen–Feldman sums in our DFT code, 6 runs (102 atoms): 385 to 544 s each on 16 vCPUs (AMD EPYC)."]}